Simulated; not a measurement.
{"formula": "Y3Mg7Ru", "space_group": "P6_3/mmc", "property": "electron–phonon coupling and superconductivity", "method": {"name": "Harmonic phonons and their coupling to the electrons by linear response in r²SCAN, without spin–orbit coupling, and then the isotropic Eliashberg equations, with an assumed μ* of 0.13, the conventional value (arXiv:cond-mat/9604124), which we take at the phonons' root mean square energy", "program": "dft", "known_error": "In our tests on 39 superconductors it gave 0.3 to 5.5 times the measured transition temperature, and typically 1.3 times, on 20 its λ was typically 1.5 times the value inferred from experiment, and a few metals that hardly superconduct, or don't, got transitions of up to 12 K."}, "notes": ["The mesh of phonons stands for a supercell 12 Å wide. The electrons' smearing of 0.4 eV, with which the phonons were calculated, can hide a weak charge-density wave. For the sums over the Fermi surface, the phonons and their coupling were interpolated onto a much denser mesh.", "A transition temperature of zero means that none was found down to 0.1 K."], "caution": "Some of these results are doubtful; see the notes after them.", "values": {"electron_phonon_coupling_lambda": 0.27, "lambda_by_the_element_that_moves": {"Y": 0.09, "Mg": 0.15, "Ru": 0.03}, "three_lowest_branches_share_of_lambda_percent": 11, "most_strongly_coupled_share_of_the_zone_that_gives_half_of_lambda_percent": 46, "superconducting_temperature_K": 0.0, "superconducting_temperature_at_other_mu_star_K": {"0.10": 0, "0.16": 0}, "superconducting_temperature_anisotropic_K": 0.0, "sommerfeld_coefficient_with_phonon_enhancement_mJ_per_K2_per_mol_of_formula_units": 16, "states_of_both_spins_at_fermi_level_per_eV_per_atom": 0.5, "plasma_energy_eV": 3.0, "root_mean_square_fermi_speed_1e6_m_per_s": 0.42, "coupling_weighted_logarithmic_mean_phonon_energy_meV": 15, "coupling_weighted_root_mean_square_phonon_energy_meV": 18, "lambda_times_mean_square_phonon_energy_meV2": 90, "phonon_energy_below_which_half_of_lambda_lies_meV": 16, "highest_phonon_energy_meV": 40}, "structure": {"cell": {"a": 10.2, "c": 6.056}, "sites": [["Y", "6h", 0.1294, 0.2588, 0.25], ["Mg", "2c", "1/3", "2/3", 0.25], ["Mg", "6g", 0.5, 0, 0], ["Mg", "6h", 0.7736, 0.5472, 0.25], ["Ru", "2a", 0, 0, 0]], "relaxed_in": "r²SCAN", "starting_structure": "a calculated one from the Materials Cloud three-dimensional crystals database, as copied in the data set Massive Atomic Diversity"}, "ground_state": {"method": "r²SCAN", "program": "dft", "energy_above_hull_meV_per_atom": 0, "magnetic_order": "none"}, "notes_on_the_results": {"notes": ["The density of states is averaged over much less than 0.1 eV, and a mean over that range differs from it.", "With an eighth of the points on the mesh for the Fermi surface, λ comes out within 1%. The full mesh's density of states is within 3% of the converged one. The phonons' own mesh wasn't refined."]}, "run_times": {"this_property": ["r²SCAN single point (22 atoms, 36 k-points): 16 s on 4 vCPUs (AMD EPYC).", "r²SCAN single point (22 atoms, 200 k-points): 11 s on 16 vCPUs (AMD EPYC).", "r²SCAN relaxation (22 atoms, 96 k-points, 2 steps): 13 s on 16 vCPUs (AMD EPYC).", "r²SCAN DFPT electron–phonon coupling with its ground state, Boltzmann resistivity and Eliashberg equations (22 atoms, 6×6×6 k-mesh, 2×2×2 q-mesh, 14×14×14 fine k- and q-mesh): 32 min on 60 vCPUs (Intel Xeon).", "Together these used 32 vCPU-hours."]}}